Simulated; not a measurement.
{"formula": "Mg6ZrBi", "space_group": "Amm2", "property": "relaxed structure and formation energy", "method": {"name": "r²SCAN", "program": "our DFT code", "known_error": "On alloys and other crystals with few anions or none in our tests, it missed measured formation enthalpies by 0.05 eV per atom and volumes by 1.5% on average. Its competing phases and elements may have used any of our builds. Put on one zero, their energies agreed within 0.13 meV per atom in nine of ten, but about one magnetic run in fifty ended in another state."}, "notes": ["A learned potential took the relaxation's first steps, and DFT finished it. No distortion of lower symmetry was looked for, except any that an order of spins or orbitals brings, so the crystal may be unstable against one.", "The values with spin–orbit coupling rest on a further run, with no atom moved. All the others leave it out. In our tests on six compounds, our DFT code and VASP differed by 0.01 eV per atom on average in the coupling's effect on the formation energy.", "The hull is built from a list of measured and predicted phases of these elements, in the same method. Most of those were relaxed by a learned potential and then loosely by DFT, which in a few left the potential's cell as it was.", "In our tests the cohesive energies of 22 transition metals missed by 0.4 eV per atom on average, and a compound carries its elements' errors in proportion.", "Without spin–orbit coupling, which lowers free atoms of Tl, Pb, Bi and Po, the cohesive energy is too high.", "The states at the Fermi level are averaged over about 0.1 eV.", "A label such as Mg1 counts that element's sites, in the structure's order.", "The formation energy is relative to hcp Mg, ω-Zr (lower in r²SCAN than its usual form) and rhombohedral Bi."], "structure": {"cell": {"a": 4.694, "b": 7.87, "c": 9.956}, "sites": [["Mg", "2a", 0, 0, 0], ["Mg", "2b", 0.5, 0, 0.2148], ["Mg", "4d", 0, 0.2332, 0.7166], ["Mg", "4e", 0.5, 0.2195, 0.9305], ["Zr", "2a", 0, 0, 0.4388], ["Bi", "2b", 0.5, 0, 0.649]], "relaxed_in": "r²SCAN", "before_relaxation": {"source": "a calculated one from the Alexandria database", "space_group": "Amm2", "cell": {"a": 4.73, "b": 7.9, "c": 10.011}, "sites": [["Mg", "2a", 0, 0, 0], ["Mg", "2b", 0.5, 0, 0.22], ["Mg", "4d", 0, 0.2369, 0.7208], ["Mg", "4e", 0.5, 0.2212, 0.9355], ["Zr", "2a", 0, 0, 0.445], ["Bi", "2b", 0.5, 0, 0.6562]]}}, "values": {"formation_energy_eV_per_atom": -0.052, "energy_above_hull_meV_per_atom": 114, "cohesive_energy_eV_per_atom": 2.33, "band_gap_eV": 0.0, "states_at_fermi_level_per_eV_per_atom": 0.34, "unenhanced_sommerfeld_coefficient_mJ_per_K2_per_mol_of_atoms": 0.81, "density_g_per_cm3": 4.03, "volume_Å3_per_atom": 22.99, "magnetic_order": "none", "formation_energy_with_spin_orbit_eV_per_atom": -0.041, "band_gap_with_spin_orbit_eV": 0.0, "states_at_fermi_level_with_spin_orbit_per_eV_per_atom": 0.35, "dimensions_of_bonding": 3, "is_polar": true, "nearest_neighbours_Å": {"Mg–Mg": 3.0, "Mg–Bi": 3.05, "Mg–Zr": 3.05}, "neighbours": {"Mg1": "10 Mg at 3.00 to 3.37 Å", "Mg2": "10 Mg at 3.08 to 3.32 Å and 2 Zr at 3.24 Å [distorted cuboctahedron]", "Mg3": "9 Mg at 3.01 to 3.71 Å, 2 Zr at 3.05 and 3.32 Å and 2 Bi at 3.05 Å", "Mg4": "7 Mg at 3.00 to 3.45 Å, 2 Bi at 3.10 and 3.29 Å and 2 Zr at 3.22 Å", "Zr": "10 Mg at 3.05 to 3.32 Å and 2 Bi at 3.14 Å [cuboctahedron]", "Bi": "8 Mg (4 at 3.05, 2 at 3.10 and 2 at 3.29 Å) and 2 Zr at 3.14 Å"}, "lowest_mixture_of_other_formulas": [{"formula": "Mg", "share_of_atoms": 0.625}, {"formula": "MgZrBi", "space_group": "P4/nmm", "share_of_atoms": 0.375, "formation_energy_eV_per_atom": -0.441, "structure_is_from": "Alexandria"}], "energy_above_that_mixture_meV_per_atom": 114}, "notes_on_the_results": {"notes": ["Another structure of this formula, one from the Materials Project in space group Amm2 too but with its atoms arranged differently, lies 37 meV per atom above the crystal.", "No lower state came from starting with parallel or opposed spins."]}, "run_times": {"relaxation_and_ground_state": ["The learned potential PET-MAD, first guess at the structure, which DFT may not use (8 atoms): 13 s on 4 vCPUs (AMD EPYC).", "Our DFT code, r²SCAN single point, 7 runs (8 atoms): from 15 s (192 k-points, light settings) to 46 s (512 k-points) on 4 vCPUs (Intel Xeon), summing to 3.0 min.", "Our DFT code, r²SCAN single point, 4 runs (16 atoms, 96 k-points, spin-polarised, light settings): 8 to 17 s each on 16 vCPUs (Intel Xeon), summing to 47 s.", "Our DFT code, r²SCAN relaxation (8 atoms, 200 k-points, 5 steps): 13 s on 16 vCPUs (Intel Xeon).", "Our DFT code, r²SCAN single point with band energies (8 atoms, 252 k-points, bands at 222 k-points): 12 s on 16 vCPUs (Intel Xeon).", "Our DFT code, r²SCAN single point with density of states (8 atoms, 90 k-points, 720-point k-mesh for the density of states): 29 s on 4 vCPUs (Intel Xeon).", "Our DFT code, r²SCAN+SOC single point with density of states (8 atoms, 90 k-points, 720-point k-mesh for the density of states): 32 s on 16 vCPUs (Intel Xeon).", "Together these used 42 vCPU-minutes."]}}